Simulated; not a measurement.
{"formula": "Pb2PdBr6", "space_group": "P2_1/c", "property": "orbital make-up of the electronic states", "method": {"name": "r²SCAN+rVV10, with Löwdin's projections of the states", "program": "our DFT code", "known_error": "In our tests on 61 crystals, our DFT code and VASP agreed within 0.05 eV on a centre and 1 point on a share nine times in ten, but another choice of orbitals often changes a share by 10 to 60% of itself, and typically moves a centre by 0.1 eV, or by 0.3 for an early metal's d and 0.7 for a metal's p."}, "notes": ["Our DFT code projects the states on free atoms' orbitals, made orthogonal by Löwdin's method, and our own script averages over energy, so counts and shares are approximate.", "A shell's centre is the mean energy of the middle 80% of its filled states, over all its element's atoms, and its marks are the means around their 10% and 90% points. Its count includes its share of the bonds, so a formally empty shell has one too.", "Energies are from the valence-band top, and states are counted down to −12 eV, or −17 for Pb 6s, Pb 6p and Br 4p. A shell may have gaps between its marks, so its centre is a mean and needn't be a level. Weight in a distant band can pull a mark far out, and the centre too.", "The shares of the highest filled and the lowest empty state are means over any states that are degenerate with them. Those within 0.3 eV can differ, since a flatter band nearby can outweigh that state.", "The rest of the states lies in shells that aren't named, such as most elements' outer s, or in no orbital, as between the atoms. Most metals' empty p shells aren't projected on, so their neighbours' counts and shares take in part of that weight.", "These states are calculated without spin–orbit coupling, which would split Br 4p and Pb 6p.", "The remaining notes are on the crystal's structure and ground state.", "In our tests on compounds of Rh, Ir, Pd, Pt or Au with oxygen or a halogen, the gap in r²SCAN+rVV10 was typically 30 to 50% narrower than HSE06's, which may itself be too wide."], "structure": {"cell": {"a": 9.493, "b": 6.612, "c": 8.338, "beta": 90.5}, "sites": [["Pb", "4e", 0.2771, 0.0459, 0.6174], ["Pd", "2a", 0, 0, 0], ["Br", "4e", 0.0537, 0.193, 0.3453], ["Br", "4e", 0.2452, 0.6156, 0.4737], ["Br", "4e", 0.4418, 0.1466, 0.327]], "relaxed_in": "r²SCAN+rVV10", "starting_structure": "a calculated one from the Materials Project"}, "values": {"filled_shells": {"Pb 6s": {"electrons_per_atom": 2.0, "centre_eV": -7.0, "lower_mark_eV": -8.0, "upper_mark_eV": -1.7}, "Pb 6p": {"electrons_per_atom": 1.4, "centre_eV": null, "lower_mark_eV": null, "upper_mark_eV": -1.5}, "Pd 4d": {"electrons_per_atom": 8.9, "centre_eV": -1.93, "lower_mark_eV": -4.4, "upper_mark_eV": -0.3}, "Br 4p": {"electrons_per_atom": 5.3, "centre_eV": -2.3, "lower_mark_eV": -4.3, "upper_mark_eV": -0.8}}, "shares_within_0.3_eV_of_the_valence_band_top_percent": {"Pd 4d": 55, "Br 4p": 38, "Pb 6p": 1, "Pb 6s": 1, "the rest": 5}, "shares_within_0.3_eV_of_the_conduction_band_bottom_percent": {"Br 4p": 53, "Pd 4d": 41, "Pb 6p": 2, "the rest": 4}, "shares_of_the_highest_filled_state_percent": {"Pd 4d": 53, "Br 4p": 39, "Pb 6s": 1, "Pb 6p": 1, "the rest": 6}, "shares_of_the_lowest_empty_state_percent": {"Br 4p": 50, "Pd 4d": 41, "Pb 6p": 4, "the rest": 5}}, "ground_state": {"method": "r²SCAN+rVV10", "program": "our DFT code", "energy_above_hull_meV_per_atom": 1, "magnetic_order": "none"}, "notes_on_the_results": {"notes": ["Part of Pb 6p lies far down, among the s bands, which pull its lower mark down to −14.5 eV, and can pull its centre too, which comes out at −4.22 eV, so neither is given as a value."]}, "run_times": {"this_property": ["Our DFT code, r²SCAN+rVV10 single point with density of states (18 atoms, 36 k-points, 378-point k-mesh for the density of states): 51 s on 16 vCPUs (AMD EPYC)."]}}